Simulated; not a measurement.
{"formula": "Ba2CoRhGa6", "space_group": "R-3m", "property": "surface energy and work function", "of": {"face": "(0 1 -1 2)", "terminations": ["Ba, with 2 Ga at 0.37 Å beneath it as cut", "2 Ga, with CoRh at 0.37 Å beneath it as cut"]}, "method": {"name": "r²SCAN on a slab", "program": "dft", "known_error": "In our r²SCAN tests on four faces of Fe and Ni, work functions were 0.25 to 1.0 eV too low, and Fe's mean surface energy matched measurement; other magnets' are untested."}, "notes": ["The slab was started in the crystal's magnetic order, and no other was tried at the face.", "The surface stress is rough: in our test on one face of a metal, it went from 0.8 to 1.9 N/m with the mesh and the thickness.", "The moments are sizes, for each element's outermost atoms, however deep those lie. Each is within a sphere whose radius is about 0.4 of its atom's shortest bond, so a change in that bond at the face changes the value by that alone.", "The cut breaks 17.9 Ba–Ga (3.44 to 3.52 Å), 8.9 Ga–Ga (2.77 to 2.89 Å), 2.2 Ba–Ba (4.04 Å), 2.2 Co–Ga (2.35 Å) and 2.2 Rh–Ga (2.52 Å) bonds per nm², for the two new faces together.", "The slab's two sides differ, so its energy and stress are their means, and any pair of numbers is in the order of the terminations.", "The slab is bare and stoichiometric. A learned potential (PET-OMat) chose its cut and starting positions, from which r²SCAN relaxed it, with its middle held. A reconstruction may have been missed, and no other thickness was tried.", "The remaining notes are on the crystal's structure and ground state.", "r²SCAN puts the magnetic metals Cr, Fe and Co too low in energy beside many of their compounds, so one that has been made can seem unstable, most of all where that element is among its competing phases.", "r²SCAN can give a metal moments that are too large, or that the real one lacks, and can choose the wrong order."], "structure": {"cell": {"a": 6.459, "c": 17.547}, "sites": [["Ba", "6c", 0, 0, 0.2108], ["Co", "3a", 0, 0, 0], ["Rh", "3b", 0, 0, 0.5], ["Ga", "18h", 0.1429, 0.8571, 0.6107]], "relaxed_in": "r²SCAN", "starting_structure": "a calculated one from the Alexandria database", "slab": {"atoms": 40, "thickness_A": 18.9, "surface_cell": {"a": 6.45, "b": 6.94, "gamma": 90.0}}}, "values": {"mean_surface_energy_J_per_m2": 0.84, "work_function_eV": [2.56, 4.51], "mean_tensile_surface_stress_averaged_over_directions_N_per_m": 1.6, "outer_atoms_move_out_from_slab_middle_A": [{"Ba": 0.18}, {"Ga": 0.04}], "moment_within_spheres_of_topmost_atoms_μB": [{"Co": 0.88}, {"Co": 0.26}], "their_moment_within_spheres_in_the_crystal_μB": [{"Co": 0.83}, {"Co": 0.83}]}, "ground_state": {"method": "r²SCAN", "program": "dft", "energy_above_hull_meV_per_atom": 33, "magnetic_order": "antiferromagnetic"}, "notes_on_the_results": {"notes": ["Another cut of this face gives 0.9 J/m², as the mean of its two sides."]}, "run_times": {"this_property": ["The learned potential PET-OMat, first guess at the structure, which DFT may not use (20 atoms): 10 s on 4 vCPUs (AMD EPYC).", "The learned potential PET-OMat, screening and relaxations of candidate slabs, 4 runs: from 83 s (at most 96 atoms, 1 face) to 3.7 min (at most 96 atoms, 9 faces) on 16 vCPUs, summing to 9.5 min.", "r²SCAN relaxation in a fixed cell, 4 runs (spin-polarised, cell with vacuum): from 4.2 min (40 atoms, 24 k-points, 7 steps) to 14 min (40 atoms, 24 k-points, 10 steps) on 16 vCPUs, summing to 35 min.", "r²SCAN relaxation in a fixed cell, 3 runs (80 atoms, 12 k-points, spin-polarised, cell with vacuum): from 13 min (10 steps) to 37 min (9 steps) on 32 vCPUs, summing to 75 min.", "r²SCAN single point, 12 runs (spin-polarised): from 58 s (20 atoms, 540 k-points) to 28 min (80 atoms, 20 k-points, cell with vacuum) on 16 vCPUs, summing to 82 min.", "Together these used 74 vCPU-hours.", "These runs were for 6 cuts of its faces together."]}}